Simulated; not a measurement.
{"formula": "LaRu4Sb12", "space_group": "Im-3", "property": "electric field gradients and quadrupole couplings", "method": {"name": "r²SCAN", "program": "dft", "known_error": "In our tests on 74 crystals, 83 quadrupole couplings of various elements lay typically 10% from the measured ones, and within 25% four times in five, though small ones can be far off."}, "notes": ["The gradients are for atoms at rest. Vzz is the tensor's principal value of largest size. A coupling is the size of eQVzz/h, for the isotope's tabulated quadrupole moment Q (Stone, IAEA, INDC(NDS)-0833, 2021).", "Spin–orbit coupling is left out, which can move the gradients at and beside Sb. In our tests it moved some heavy elements' by next to nothing, and Bi's in Bi₂Se₃ by over half."], "caution": "Some of these results are doubtful; see the notes after them.", "structure": {"cell": {"a": 9.337}, "sites": [["La", "2a", 0, 0, 0], ["Ru", "8c", 0.25, 0.25, 0.25], ["Sb", "24g", 0, 0.1582, 0.3413]], "relaxed_in": "r²SCAN", "starting_structure": "a calculated one from the Materials Project"}, "values": {"sites": {"La": {"Vzz_1e21_V_per_m2": 0.0}, "Ru": {"Vzz_1e21_V_per_m2": 5.22, "asymmetry": 0.0, "isotope": "101Ru", "quadrupole_coupling_size_MHz": 58.1, "highest_NQR_line_MHz": 17.4}, "Sb": {"Vzz_1e21_V_per_m2": -19.3, "asymmetry": 0.39, "Vzz_axis": "along ⟨100⟩", "isotope": "121Sb", "quadrupole_coupling_size_MHz": 253, "highest_NQR_line_MHz": 73.7}}}, "ground_state": {"method": "r²SCAN", "program": "dft", "energy_above_hull_meV_per_atom": 0, "magnetic_order": "none"}, "notes_on_the_results": {"notes": ["By Löwdin's projections, Sb's p orbital along the axis of Vzz holds 1.18 electrons, and the two across it 1.04 each on average. These counts move charge from anions to cations, so they compare only between sites with like neighbours, and to about 0.03 electron. In our tests an imbalance of under 0.2 electron followed the gradient poorly.", "At Ru, a coarser mesh of k-points may change the gradient by up to a quarter, or by 0.04 × 10²¹ V/m² where it is small.", "The remaining notes are on the crystal's structure and ground state.", "The ground state's Fermi level lies about 0.7 eV below a gap of about 0.4 eV, with 1 hole between them for every 17 atoms."]}, "run_times": {"this_property": ["r²SCAN single point with electric field gradients (17 atoms, 8×8×8 k-mesh): 12 s on 16 vCPUs (AMD EPYC).", "r²SCAN single point with electric field gradients (17 atoms, 6×6×6 k-mesh): 23 s on 4 vCPUs (AMD EPYC).", "r²SCAN single point (17 atoms, 6×6×6 k-mesh): 35 s on 4 vCPUs (AMD EPYC).", "Together these used 7.1 vCPU-minutes."]}}